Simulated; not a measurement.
{"formula": "Na2EuZnSb2", "space_group": "Pmc2_1", "property": "magnetic ordering temperature, exchange couplings and magnons", "method": {"name": "r²SCAN+U (U = 5.4 eV on Eu) linear response, with a classical Monte Carlo", "program": "The DFT code and UppASD 6.0.2"}, "notes": ["These values belong to the calculated collinear order, which may well not be the real one, and another order would have others.", "The spins are turned slightly, with all the electrons free to relax, and the energy is mapped on E = −Σ J e·e over pairs of unit vectors, so a positive J favours parallel spins.", "The model leaves out anisotropy, which can hold a collinear order against a small gain.", "The Curie–Weiss temperature is much rougher than an ordering temperature, and can have the wrong sign where couplings compete.", "A coupling's neighbours are the number of such pairs that an atom of its first site has, on average.", "The values leave out spin–orbit coupling.", "The remaining notes are on the crystal's structure and ground state.", "r²SCAN can make the volume of a compound of divalent Eu 5% too small."], "caution": "Some of these results are doubtful; see the notes after them.", "structure": {"cell": {"a": 4.632, "b": 8.84, "c": 7.828}, "sites": [["Na", "2a", 0, 0.1557, 0], ["Na", "2b", 0.5, 0.0808, 0.324], ["Eu", "2a", 0, 0.4557, 0.3453], ["Zn", "2b", 0.5, 0.3233, 0.6956], ["Sb", "2a", 0, 0.1762, 0.6104], ["Sb", "2b", 0.5, 0.3738, 0.066]], "relaxed_in": "r²SCAN+rVV10", "starting_structure": "a guess, made by putting other elements into another crystal's structure, and relaxing or resizing it with learned potentials"}, "values": {"curie_temperature_K": null, "mean_field_temperature_K": null, "curie_weiss_temperature_K": -2.0, "model_keeps_the_order": false, "magnon_bandwidth_meV": null, "mean_spins_with_what_they_induce_μB": {"Eu": 7.0}, "chief_couplings": [{"pair": "Eu–Eu", "distance_Å": 3.99, "neighbours": 2, "J_meV": 1.25}, {"pair": "Eu–Eu", "distance_Å": 4.63, "neighbours": 2, "J_meV": 0.09}, {"pair": "Eu–Eu", "distance_Å": 6.11, "neighbours": 4, "J_meV": -0.77}, {"pair": "Eu–Eu", "distance_Å": 7.83, "neighbours": 2, "J_meV": 0.08}, {"pair": "Eu–Eu", "distance_Å": 9.1, "neighbours": 4, "J_meV": -0.06}, {"pair": "Eu–Eu", "distance_Å": 10.09, "neighbours": 8, "J_meV": -0.01}]}, "ground_state": {"method": "r²SCAN+rVV10", "program": "dft", "energy_above_hull_meV_per_atom": 0, "magnetic_order": "ferromagnetic", "kind_of_order_is_decided_in_this_method": false}, "notes_on_the_results": {"notes": ["Europium's couplings are weak, so they can be sensitive to the PAW data, to the U, and to the orbitals on which that acts, which here are orthogonalised pseudo-atomic ones.", "In this calculation it is an insulator, with a gap of 0.17 eV. That is judged on a k-mesh, between whose points so narrow a gap may close.", "All of one atom's couplings add up to: Eu −0.51 meV. The model fades them out between 7 and 14 Å, and each sum is of the faded ones, though the chief couplings are given whole.", "Cooled in UppASD, the model ends in another collinear order, 3.1 meV per spin below this order. In that state the Eu–Eu pairs at 6.11 Å that are parallel in this order have a mean cosine of −1.00, and the Eu–Eu pairs at 9.10 Å that are parallel in this order have a mean cosine of −1.00.", "In a classical Monte Carlo (UppASD) the cooled state orders at 13 K, against 22 K in mean field. Since that state isn't the collinear order that was calculated, neither of its temperatures is given as a value. Couplings from small turns may not hold so far from the calculated order, so they suggest only that turning some spins would lower it. In one direction its order has next to no stiffness, since its layers or chains are hardly coupled or since couplings cancel, and a lone layer or chain of such spins never quite orders. So the Monte Carlo's figure is only an estimate: the temperature at which the order spreads across the finite sample that was simulated, or across one of its layers. Whether and where the real crystal orders would depend on its anisotropy and on quantum fluctuations, which are left out.", "The response is on a k-mesh of 108 points, with a smearing of 0.05 eV. The DFT code warned that this smearing is too wide for a gap on that mesh, so the couplings may be far from those at 0 K.", "The remaining notes are on the crystal's structure and ground state.", "The magnetic order is undecided, since the lowest states are too close to rank with confidence.", "r²SCAN puts europium's filled 4f states too high, which often closes a gap, and then makes its magnetic order unreliable. In that functional the crystal's electrons nearly fill whole bands, so the real one may well be a semiconductor.", "r²SCAN+rVV10 can choose the wrong magnetic order in a metal."]}, "run_times": {"this_property": ["r²SCAN+U single point (12 atoms, 54 k-points, spin-polarised, light settings): 33 s on 4 vCPUs (Intel Xeon).", "r²SCAN+U single point with exchange couplings (12 atoms, 108 k-points, spin-polarised): 10 min on 16 vCPUs (Intel Xeon).", "UppASD, classical Heisenberg Monte Carlo temperature scan with the model's ground state (2 spins and 74 couplings per cell, supercells of some thousands of spins): 2.3 min on 2 vCPUs (Intel Xeon).", "Together these used 2.9 vCPU-hours."]}}